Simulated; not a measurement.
{"formula": "LaC", "space_group": "C2/m", "property": "optical response and colour of a metal", "method": {"name": "r²SCAN+rVV10", "program": "dft", "known_error": "In our tests on 21 metals, its reflectance near 633 nm missed the measured one by 4 percentage points in the median, but by 19 to 28 in copper, TiN and AuAl₂, and in an earlier test by 38 in VN."}, "notes": ["The spectrum is that of independent particles, without local fields or spin–orbit coupling. The free electrons' damping isn't calculated, but taken as 0.1 eV. The transitions between bands are smeared by 0.1 eV, and their lifetimes, which would smooth peaks and dips, are left out.", "A reflectance is a flat surface's at normal incidence, and the colour is that of its mirror reflection in daylight. They and ε are means over polarisations. The film is free-standing and has that mean ε, and the sunlight is AM1.5G. The sphere is far smaller than the wavelength, and a value for a range is a mean over photon energy.", "Local fields would change ε most for light polarised perpendicular to its layers. r²SCAN+rVV10 misplaces the f levels of La, so the transitions from or to them are unreliable.", "The lowest plasmon is taken as the first energy at which ε₁ rises through zero with an ε₂ under 2, or under 5 if that zero is sharp. The strongest peak of energy loss can lie far higher. Over 8 eV ε₁ often grazes zero, so the plasmon can be many eV wide, and another zero could have counted. Its energy hasn't been tested against measurement."], "values": {"unscreened_plasma_energy_of_free_electrons_eV": 2.97, "least_unscreened_plasma_energy_over_polarisations_eV": 2.47, "polarisation_of_plasmon_and_onset": "in the direction in which the crystal conducts best", "lowest_plasmon_eV": 12.66, "interband_onset_eV": null, "reflectance_percent": {"450 nm": 28, "550 nm": 43, "633 nm": 52, "650 nm": 52}, "permittivity_at_633_nm": {"ε1": -3.3, "ε2": 7.8}, "interband_ε2": {"0.5 eV": 26, "0.75 eV": 26, "1 eV": 26, "1.25 eV": 19, "1.5 eV": 13, "2 eV": 7.2, "3 eV": 3.8, "5 eV": 5.6}, "plasmonic_quality_−ε1/ε2_at_633_nm": 0.42, "colour_CIELAB": {"L*": 73, "a*": -1, "b*": 20, "C*": 20}, "sunlight_absorbed_by_an_opaque_piece_percent": 51, "daylight_through_a_10_nm_film_percent": 54, "width_of_hyperbolic_range_eV": 0.0, "absorption_of_a_small_sphere_in_water_um2_per_um3": {"400 to 700 nm": 34, "700 to 1350 nm": 8.6}, "mean_interband_ε2_from_800_to_2500_nm": 23}, "structure": {"cell": {"a": 7.834, "b": 3.771, "c": 6.733, "beta": 94.7}, "sites": [["La", "4i", 0.1303, 0, 0.2828], ["C", "4i", 0.4207, 0, 0.4532]], "relaxed_in": "r²SCAN+rVV10", "starting_structure": "a calculated one from the Alexandria database"}, "ground_state": {"method": "r²SCAN+rVV10", "program": "dft", "energy_above_hull_meV_per_atom": 7, "magnetic_order": "none"}, "notes_on_the_results": {"notes": ["The free electrons' plasma energy is 2.97 eV (3.6 at 5° from a, 2.7 along b and 2.5 nearly perpendicular to the ab plane). The plasmon is given for light polarised in the direction in which the crystal conducts best. That polarisation's ε₁ first rises through zero at 2.74 eV, but with an ε₂ of 3.5 that is too damped to count as a plasmon. With such a loss a zero counts only if its width is under a fifth of its energy, and this one's width is 1.21 eV. The lowest zero that is sharp, or has little loss, is the plasmon at 12.66 eV.", "Up to 8 eV, the mean ε₂ of the transitions between bands has local peaks of 27 at 0.9 eV and 6.5 at 5.5 eV. For light polarised in the direction in which the crystal conducts best, the ε₂ of the transitions between bands is already over 1 at 0.3 eV, the lowest energy that is looked at, so no onset is given. A clear window, in which it stays under 1 just above the plasmon, is looked for only where the plasmon lies under 5 eV.", "At 633 nm, by axis, ε is −7.9 + 7.0i along b, −4.1 + 7.6i along a and 2.1 + 8.9i perpendicular to the ab plane. Depending on the polarisation, the reflectance runs from 36 to 67%, a contrast of 31 points.", "Between 0.5 and 5 eV, a small sphere of it in water absorbs with its most prominent peak at 2.49 eV, where its cross-section for each volume is 48 μm² per μm³ and ε is −2.1 + 3.4i for the polarisation that absorbs most. The sphere's plasmon needs ε₁ near −3.5 and a small ε₂.", "From 0.40 eV to 2.80 eV, ε₁ is negative for one polarisation and positive for another, and that is the widest of several such stretches. But to count as hyperbolic it has to be larger in size than ε₂ in both, and no such range is 0.05 eV wide. Within that stretch it comes nearest at 0.57 eV, where ε is −19 + 33i along a and 12 + 39i along b."]}, "run_times": {"this_property": ["r²SCAN+rVV10 single point with independent-particle optics (4 atoms, 640 k-points, 320-point k-mesh for the optics, 69 bands, k·p interpolation between the k-points): 54 s on 4 vCPUs (AMD EPYC)."]}}